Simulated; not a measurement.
{"film": "amorphous InGaZnO₄", "defect": "one added H", "series": "Added H atoms in amorphous InGaZnO₄, from site to site", "method": "Plane-wave PAW DFT in our DFT code, at the one k-point (¼, ¼, ¼) and at the film's own fixed lattice. r²SCAN found the structures, with the middle of a smooth cutoff at 330 eV in the searches and then at 540 eV. HSE06, DD-PBE0 and HISS are single points at those structures, at 510 eV. DD-PBE0 has 1/ε∞ = 0.276 of exact exchange, by the film's calculated ε∞, and HISS is a double range-separated hybrid. An even number of electrons was relaxed without spin, and then tested for a lower magnetic state in r²SCAN, but in the hybrids only at saddles with a narrow gap. \"HSE06, relaxed\" is no single point, but has each structure converged again in HSE06. At each charge DFT relaxed starting structures about the site, and for a full shell that stayed there a learned potential proposed more. The lowest form at the site was taken, which needn't be the lowest in the cell. Where hops were searched, it then settled, step by step, into any lower minimum that it reaches with its electrons kept, either over less than 0.2 eV or, if that minimum is no hop away, by a way no higher than its lowest hop. Values are for the settled form unless they say otherwise. H was searched throughout one sphere, of radius 3.5 Å about an O, so its forms lie at different places. At +1 it's a hydroxyl. At −1 it was searched as H⁻ on metal, and separately as a hydroxyl beside two electrons that metals trap within 4.2 Å of the H, and a level takes the lower of those in each method unless it says otherwise. That second search mostly began by drawing two metals together as the O between them made way. It had no learned potential, hops or settling, so how fast its form arises is unknown, and charge 0 wasn't started from it. A formation energy has the Fermi level at the conduction edge, counts O from ½O₂ and H from ½H₂ at rest, and has Kumagai and Oba's correction for a charge's images. A level (q/q′) is the Fermi level at which those charges tie. Levels are counted from the same method's conduction edge in the perfect cell, with its atoms at rest, so a negative one is in the gap and a positive one in the band. That edge is at Γ, from a 2×2×2 mesh. Electrons that spread over more than a quarter of the atoms are the band's, and give no value. Atoms' shares and charges, lengths and harmonic wavenumbers are r²SCAN's. A free energy adds the ideal gas and three modes for each atom that comes or goes, and no other change in the film's vibrations or edges. To see whether the glass itself had relaxed, each full shell's form was undone, with any missing O put back in the best of up to 25 holes. A form one hop away wasn't, and may include such a gain. It's the end of one of the lowest few hops, and others may end lower. In, Ga and Zn count as bonded to O within 2.65, 2.35 and 2.5 Å, and to H within 2.45, 2.2 and 2.25. A bond to O is broken or made if it passes that by 0.15 Å on both sides. Coordinates are in Å from the O, the vacant site, the H or the middle of two H.", "film's_making": "The film is modelled by 8 cubic, periodic and stoichiometric cells of 168 atoms, with no surface and no hydrogen of their own. A learned potential cooled each from a melt, at 10 K/ps from 1,900 to 700 K, at no pressure. r²SCAN relaxed the cells to zero pressure, though a cube keeps a shear stress of about 1 GPa, and aged them: it put a vacancy (neutral, and +2) or a proton at each O, or a hydride beside each metal atom, relaxed, undid that and relaxed again, and kept any form that was over 0.04 eV lower with no O–O or metal–metal bond. A wider search can still find lower ones. A sputtered or ALD film isn't made so, and its structure may differ.", "known_errors": "At 34 sites r²SCAN's search was repeated with twice the effort and another seed. Of their 60 forms, 49 kept their energy within 0.05 eV. Seven came out lower, by up to 0.4 eV (about 30% of r²SCAN's gap), and four higher, by up to 0.75. Forms in five compositions were relaxed again in cells eight times as large, in r²SCAN at the lower cutoff and with no new search. Some bare vacancies then gave their electrons to the band, and fell by 0.4 to 1.5 eV (30% of r²SCAN's gap or more), so the small cell can hold forms that a film wouldn't. They were all three neutral ones whose filled level lay within 0.3 eV of the conduction edge, three of 13 from there to 0.7, and seven of nine at +1 within 0.6, but none of 13 deeper forms. With electrons kept at the defect, 39 levels moved by 0.05 eV (root mean square; 4% of that gap), and 81 formation energies by 0.06, but 20 others, in which more than five atoms move over 0.5 Å, by 0.18 (15%). At the same structures, 16 r²SCAN levels differed in VASP by 0.04 eV, and 40 formation energies by 0.07 (root mean squares; 3 and 5% of the gap). From each method's conduction edge, 29 levels lay on average 0.57 eV higher in r²SCAN than in the RPA with G₀W₀'s edge, and 0.40 higher in HSE06 (19 and 14% of G₀W₀'s gap). DD-PBE0's and HISS's differed from the RPA's by 2 and 5% of it (root mean squares), though their gaps are 17% wider. Those tests were made before the hydroxyl was searched at −1. With about twice the starts its energy stayed within 0.05 eV at 17 of 24 sites, fell at six, by up to 0.3 eV (about 25% of r²SCAN's gap), and rose at one, by 0.4. A site then also starts from the whole cell's other minima, which lowered about one in eight, by a median of 0.3 eV and up to 1.2. Others may be missed by as much. In cells eight times as large, 20 forms with two electrons trapped beside one H were relaxed again too. Five of the nine whose filled level lay over r²SCAN's conduction edge or within 0.3 eV of it gave them to the band, but none of 11 deeper ones. With their electrons kept, their levels moved by 0.05 eV (root mean square; 3% of r²SCAN's gap). With the hydroxyl, 13 r²SCAN levels differed in VASP by 0.02 eV (2% of the gap), and 11 lay on average 0.57 eV over the RPA's, HSE06's 0.36 over, DD-PBE0's 0.04 under and HISS's 0.06 over (19, 12, 1 and 2% of G₀W₀'s gap). The correction for images puts its whole charge at the H, which by a model of two point charges lowers its level by about 0.02 eV.", "lab_check": "We found no measured thermodynamic level or formation energy of this defect in an amorphous film, so those and their trends with composition are unchecked. r²SCAN and HSE06 make H a shallow donor in crystalline ZnO, In₂O₃ and β-Ga₂O₃, as H or muonium is observed to be, while DD-PBE0 and HISS put its (+1/−1) level 0.3 eV under β-Ga₂O₃'s conduction edge. In dense amorphous InGaZnO₄ each method makes the lowest H⁺ stabler than the lowest H⁻ up to the conduction edge, in all eight cells, and in HSE06 no neutral atom was stable at any of 58 sites, as measured carriers and muons imply. A hydroxyl beside two trapped electrons, which was searched after that check, is stabler than the cell's lowest H⁺ at the edge in one of them in DD-PBE0 and HISS, and in none in r²SCAN or HSE06. With no bar set, H⁻'s filled level there (at the 50 or so sites where it stood out from the valence band) was on average 27% shallower in HSE06 than a measured state that grows with H but may be OH's, and 3 to 6% deeper in HISS and DD-PBE0. Five of hydrogen's harmonic wavenumbers in crystalline ZnO and In₂O₃ were 5.3% from measured ones in r²SCAN (root mean square, with the stretches' anharmonicity taken out), which just misses our bar of 5%. HSE06's gap of amorphous InGaZnO₄ is 21% under measured ones, and DD-PBE0's and HISS's are 8 to 9% over.", "cell": {"atoms": "In24 Ga24 Zn24 O96", "side_Å": 12.92, "film's_density_g/cm³": 5.84}, "site": "cell 8, site 93, an O that was chosen at random, apart from its cell's others", "cell's_gap_eV": {"r²SCAN": 1.45, "HSE06": 2.57, "DD-PBE0": 3.51, "HISS": 3.45, "HSE06, relaxed": 2.63}, "calculated_static_permittivity_in_the_correction": 13.1, "charges": [{"charge": "+1", "starting_structures": "61, of which 12 went to another place or bonding", "hydrogen_is": "a hydroxyl", "hydrogen": [{"nearest_O_Å": 0.981, "next_O_Å": 2.0, "between_those_O_Å": 2.93, "nearest_O's_metals": "Ga at 1.90 Å (4 O), In at 2.17 Å (5 O)", "Bader_charge_e": 0.61}], "from_the_chosen_site_Å": 7.51, "film's_change": {"furthest_move": "O by 0.24 Å"}, "atoms_within_3.5_Å_xyz": "H 0.00 0.00 0.00; O -0.97 -0.05 -0.15; O 1.93 0.24 -0.47; Ga -1.92 -0.72 1.35; Ga 1.48 -0.32 -2.16; In -1.45 1.03 -1.96; Ga 0.39 0.97 2.66; O -0.22 2.38 1.66; O -1.01 -0.25 2.83; O 0.50 -1.86 -2.33; Zn 2.85 -1.08 0.71; O 2.07 0.21 2.35; O 0.32 0.93 -3.00; O 0.22 -3.07 0.82; Zn 2.63 2.15 -0.44", "H's_wavenumbers_cm⁻¹": [3436, 1160, 622], "of_which_the_images'_correction_in_r²SCAN_eV": 0.12, "to_add_for_a_free_energy_eV": {"for its H, against 0.05 bar of H₂": {"100 °C": 0.44}}}, {"charge": "0", "searched_without": "any start from the hydroxyl beside trapped electrons, which with one electron may be a form too, and the lowest", "starting_structures": "2, of which 1 trapped their charge elsewhere in the film and 1 gave electrons to the conduction band", "no_form": "r²SCAN found none here, and the hybrids weren't tried."}, {"charge": "−1", "starting_structures": "45, of which 10 went to another place or bonding and 11 gave electrons to the conduction band", "hydrogen_is": "H on metal", "hydrogen": [{"nearest_O_Å": 2.466, "its_metals": "Ga at 1.76 Å (4 O), In at 1.97 Å (5 O)"}], "from_the_chosen_site_Å": 3.16, "film's_change": {"furthest_move": "O by 1.52 Å", "move_over_0.5_Å": "1 O", "bonds_broken": "1 Ga–O", "bonds_made": "1 Ga–O"}, "H's_wavenumbers_cm⁻¹": [1391, 921, 794], "highest_filled_Kohn–Sham_level_with_over_8%_on_H,_where_near_or_over_the_valence_edge_eV": {"HSE06": -2.3, "DD-PBE0": -3.24, "HISS": -3.17, "HSE06, relaxed": -2.3}, "of_which_the_images'_correction_in_r²SCAN_eV": 0.1, "to_add_for_a_free_energy_eV": {"for its H, against 0.05 bar of H₂": {"100 °C": 0.31, "250 °C": 0.43}}}, {"charge": "−1", "starting_structures": "93, of which 39 gave electrons to the conduction band, 25 went to another place or bonding and 2 trapped their charge elsewhere in the film. The structure given was relaxed from a minimum of another search in this cell", "hydrogen_is": "a hydroxyl", "hydrogen": [{"nearest_O_Å": 1.018, "next_O_Å": 1.49, "between_those_O_Å": 2.5, "nearest_O's_metals": "Ga at 1.83 Å (4 O), In at 2.29 Å (6 O)", "Bader_charge_e": 0.62}], "trapped_electrons": {"of_the_highest_filled_level": "In with 5 O has 19% (and gains 0.55 e), In with 5 O has 10% (and gains 0.31 e)", "closest_of_those_metals": "In–In at 2.99 Å, against 3.70 in the perfect film"}, "from_the_chosen_site_Å": 3.04, "film's_change": {"furthest_move": "O by 1.89 Å", "move_over_0.5_Å": "3 O, 1 In and 1 Zn", "bonds_broken": "3 In–O and 2 Zn–O", "bonds_made": "1 In–O and 1 Zn–O"}, "H's_wavenumbers_cm⁻¹": [2625, 1338, 1025], "trapped_electrons'_Kohn–Sham_level_eV": {"r²SCAN": 0.27, "HSE06": -0.06, "DD-PBE0": -0.8, "HISS": -0.28, "HSE06, relaxed": -0.42}, "of_which_the_images'_correction_in_r²SCAN_eV": 0.09, "to_add_for_a_free_energy_eV": {"for its H, against 0.05 bar of H₂": {"100 °C": 0.43}}, "relaxed_at_+1,_in_r²SCAN_at_the_lower_cutoff": {"over_the_form_given_at_+1_eV": 1.48, "film's_furthest_atom_from_its_first_place_Å": 1.75}}], "that_level_with_each_form_at_−1_eV": {"searched as H⁻ on metal": {"r²SCAN": 1.23, "HSE06": 1.06, "DD-PBE0": 0.66, "HISS": 0.71, "HSE06, relaxed": 1.03}}, "stable_charge_at_the_conduction_edge,_before_any_hop": {"r²SCAN": "+1", "HSE06": "+1", "DD-PBE0": "+1", "HISS": "+1", "HSE06, relaxed": "+1"}, "those_methods_agree_on_it": true, "notes": ["At charge +1, it settled outside the places or the bonding that were searched, and the values are for where it went.", "In the second form at −1, in r²SCAN, HSE06 and HISS, the highest filled level lies over the conduction edge or within 0.3 eV of it, so in a larger cell the band may take its electrons.", "In the second form at −1, the film doesn't go back once the defect is undone, but in r²SCAN stays 1.60 eV over where it began."], "note_on_the_runs": "A run of rough relaxations has up to four, with the time of all and the steps of the longest.", "run_times": ["rough r²SCAN relaxations of a search, in our DFT code, 34 runs (168 to 169 atoms): 45 to 483 s each on 8 vCPUs (AMD EPYC, Intel Xeon).", "relaxations with a learned potential, and not DFT, 2 runs (169 atoms): 7 to 8 s each on one shared H100.", "r²SCAN relaxation and single point, in our DFT code, 4 runs (168 to 169 atoms): 218 to 344 s each on 8 vCPUs (AMD EPYC, AMD EPYC 9755).", "single points in HSE06, DD-PBE0, HISS, with the search for lower states, in our DFT code, 3 runs (168 to 169 atoms): 41 to 57 s each on one H200.", "HSE06 relaxation and single point, in our DFT code, 3 runs (168 to 169 atoms): 23 to 29 s each on one H200.", "r²SCAN force constants by finite differences, in our DFT code, 3 runs (169 atoms): 238 to 778 s each on 8 vCPUs (AMD EPYC, AMD EPYC 9755).", "the molecule H₂ in each method, in our DFT code (2 atoms): 114 s on 8 vCPUs (AMD EPYC).", "rough r²SCAN relaxations of a search, in our DFT code, 26 runs (168 to 169 atoms): 135 to 1,748 s each on 4 vCPUs (AMD EPYC, AMD EPYC 9755, Intel Xeon).", "single points in HSE06, DD-PBE0, HISS, with the search for lower states, in our DFT code (169 atoms): 42 s on one H100.", "HSE06 relaxation and single point, in our DFT code (169 atoms): 23 s on one H100.", "r²SCAN relaxation and single point, in our DFT code (168 atoms): 18 s on one H100.", "single points in r²SCAN, HSE06, DD-PBE0, HISS, with the search for lower states, in our DFT code (168 atoms): 133 s on one H100.", "single points in HSE06, with the search for lower states, in our DFT code (168 atoms): 36 s on one H200."]}